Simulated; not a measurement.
{"formula": "SrOs4Sb12", "space_group": "Im-3", "property": "Mössbauer parameters", "of": {"nucleus": "121Sb"}, "method": {"name": "r²SCAN", "program": "dft", "known_error": "In our tests its isomer shifts missed 16 measured ones by 0.5 mm/s on average, and its quadrupole couplings missed 83 measured ones of various elements, three of them Sb's, by 10% in the median."}, "notes": ["The parameters are for atoms at rest. Velocities are for the γ ray of 37.13 keV. The coupling is eQVzz, for the ground level's tabulated quadrupole moment Q of −543 mb (Stone, IAEA, INDC(NDS)-0833, 2021).", "The isomer shift is against InSb, from the density at the nucleus by a straight line that is fitted to the measured shifts of 16 sites. In our tests that line put InSb itself at +0.47 mm/s, and not at zero. How well it ranks similar crystals hasn't been tested.", "Spin–orbit coupling is left out, which can move the gradients at and beside Os and Sb. In our tests it moved some heavy elements' by next to nothing, and Bi's in Bi₂Se₃ by over half."], "values": {"sites": {"Sb": {"isomer_shift_mm_per_s": 0.0, "quadrupole_coupling_mm_per_s": 8.75, "Vzz_1e21_V_per_m2": -20.0, "asymmetry": 0.43, "Vzz_axis": "along ⟨100⟩"}}}, "structure": {"cell": {"a": 9.384}, "sites": [["Sr", "2a", 0, 0, 0], ["Os", "8c", 0.25, 0.25, 0.25], ["Sb", "24g", 0, 0.1574, 0.342]], "relaxed_in": "r²SCAN", "starting_structure": "a calculated one from the Open Quantum Materials Database"}, "ground_state": {"method": "r²SCAN", "program": "dft", "energy_above_hull_meV_per_atom": 0, "magnetic_order": "none"}, "notes_on_the_results": {"notes": ["By Löwdin's projections, Sb's valence shell holds 1.64 s and 3.28 p electrons, of which the p orbital along the axis of Vzz holds 1.19 electrons, and the two across it 1.04 each on average. These counts move charge from anions to cations, so they compare only between sites with like neighbours, and to about 0.03 electron. In our tests an imbalance of under 0.2 electron followed the gradient poorly. In a few test crystals an s electron was worth about −19 mm/s of shift, and a p electron +1.", "The remaining notes are on the crystal's structure and ground state.", "The ground state's Fermi level lies about 0.8 eV below a gap of about 0.7 eV, with 2 holes between them for every 17 atoms."]}, "run_times": {"this_property": ["r²SCAN single point with electric field gradients (17 atoms, 8×8×8 k-mesh): 14 s on 16 vCPUs (AMD EPYC).", "r²SCAN single point with electric field gradients (17 atoms, 6×6×6 k-mesh): 25 s on 4 vCPUs (AMD EPYC).", "r²SCAN single point (17 atoms, 6×6×6 k-mesh): 35 s on 4 vCPUs (AMD EPYC).", "Together these used 7.7 vCPU-minutes."]}}